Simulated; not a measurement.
{"formula": "ScPd6Al5", "space_group": "Cmmm", "property": "optical response and colour of a metal", "method": {"name": "r²SCAN", "program": "dft", "known_error": "In our tests on 21 metals, its reflectance near 633 nm missed the measured one by 4 percentage points in the median, but by 19 to 28 in copper, TiN and AuAl₂, and in an earlier test by 38 in VN."}, "notes": ["The spectrum is that of independent particles, without local fields or spin–orbit coupling. The free electrons' damping isn't calculated, but taken as 0.1 eV. The transitions between bands are smeared by 0.1 eV, and their lifetimes, which would smooth peaks and dips, are left out.", "A reflectance is a flat surface's at normal incidence, and the colour is that of its mirror reflection in daylight. They and ε are means over polarisations. The film is free-standing and has that mean ε, and the sunlight is AM1.5G. The sphere is far smaller than the wavelength, and a value for a range is a mean over photon energy.", "The lowest plasmon is taken as the first energy at which ε₁ rises through zero with an ε₂ under 2, or under 5 if that zero is sharp. The strongest peak of energy loss can lie far higher. Over 8 eV ε₁ often grazes zero, so the plasmon can be many eV wide, and another zero could have counted. Its energy hasn't been tested against measurement."], "structure": {"cell": {"a": 4.374, "b": 13.081, "c": 6.208}, "sites": [["Sc", "2a", 0, 0, 0], ["Pd", "4l", 0, 0.5, 0.2607], ["Pd", "8n", 0, 0.1714, 0.2575], ["Al", "2d", 0, 0, 0.5], ["Al", "4i", 0, 0.3315, 0], ["Al", "4j", 0, 0.3368, 0.5]], "relaxed_in": "r²SCAN", "starting_structure": "a calculated one from the Alexandria database"}, "values": {"unscreened_plasma_energy_of_free_electrons_eV": 5.59, "least_unscreened_plasma_energy_over_polarisations_eV": 5.19, "polarisation_of_plasmon_and_onset": "along a", "lowest_plasmon_eV": 16.69, "interband_onset_eV": null, "reflectance_percent": {"450 nm": 49, "550 nm": 48, "633 nm": 51, "650 nm": 52}, "permittivity_at_633_nm": {"ε1": -3.3, "ε2": 11}, "interband_ε2": {"0.5 eV": 65, "0.75 eV": 41, "1 eV": 27, "1.25 eV": 15, "1.5 eV": 11, "2 eV": 11, "3 eV": 8.8, "5 eV": 7.6}, "plasmonic_quality_−ε1/ε2_at_633_nm": 0.29, "colour_CIELAB": {"L*": 75, "a*": 1, "b*": 0, "C*": 1}, "sunlight_absorbed_by_an_opaque_piece_percent": 36, "daylight_through_a_10_nm_film_percent": 35, "width_of_hyperbolic_range_eV": 0.0, "absorption_of_a_small_sphere_in_water_um2_per_um3": {"400 to 700 nm": 24, "700 to 1350 nm": 6.3}, "mean_interband_ε2_from_800_to_2500_nm": 28}, "ground_state": {"method": "r²SCAN", "program": "dft", "energy_above_hull_meV_per_atom": 33, "magnetic_order": "none"}, "notes_on_the_results": {"notes": ["The free electrons' plasma energy is 5.59 eV (6.2 along a, 5.2 along b and 5.3 along c). The plasmon is given for light polarised along a, where the crystal conducts best. That polarisation's ε₁ first rises through zero at 2.16 eV, but with an ε₂ of 8.7 that is too damped to count as a plasmon. The lowest zero that is sharp, or has little loss, is the plasmon at 16.69 eV.", "For light polarised along a, the ε₂ of the transitions between bands is already over 1 at 0.3 eV, the lowest energy that is looked at, so no onset is given. A clear window, in which it stays under 1 just above the plasmon, is looked for only where the plasmon lies under 5 eV.", "At 633 nm, depending on the polarisation, it reflects 45% along a, 53% along b and 54% along c, a contrast of 9 points.", "The absorption of a small sphere of it in water has no strong, clear peak between 0.5 and 5 eV, but rises to 55 μm² per μm³ by 5 eV. The sphere's plasmon needs ε₁ near −3.5 and a small ε₂.", "From 2.16 eV to 3.19 eV, ε₁ is negative for one polarisation and positive for another, and that is the widest of several such stretches. But to count as hyperbolic it has to be larger in size than ε₂ in both, and no such range is 0.05 eV wide. Within that stretch it comes nearest at 2.48 eV, where ε is 1.4 + 10i along a, −2.6 + 12i along b and −5.7 + 15i along c."]}, "run_times": {"this_property": ["r²SCAN single point with independent-particle optics (12 atoms, 320 k-points, 80-point k-mesh for the optics, 159 bands, k·p interpolation between the k-points): 98 s on 4 vCPUs (AMD EPYC)."]}}